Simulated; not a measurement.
{"formula": "TiS2", "space_group": "Fd-3m", "property": "vacancy", "of": {"defect": "S vacancy", "charge": 0}, "method": {"name": "r²SCAN supercell, relaxed in a fixed cell", "program": "dft", "known_error": "In 25 pure metals the vacancy's energy was 0.3 eV from the measured one on average and up to 1.1 eV off; no alloy or metallic compound was checked, and of magnetic compounds only two oxides, whose O vacancies were 0.3 and 0.9 eV too high."}, "notes": ["It is in a supercell of 48 atoms that repeats every 9.8 Å.", "In the compound the chemical potential of S is at most its element's, and wherever it is lower, the vacancy costs less by as much.", "The remaining notes are on the crystal's structure and ground state.", "A real form can lie above another if it is made at high pressure or temperature. DFT can also misrank two forms, as r²SCAN puts rutile above anatase, and hcp Co above bcc."], "caution": "Some of these results are doubtful; see the notes after them.", "values": {"formation_energy_with_its_atom_put_in_its_element_eV": 1.26, "the_same_with_no_atom_moved_eV": 2.96, "element_as": "orthorhombic S₈ (space group Fddd)", "change_of_net_moment_muB": 0.0}, "structure": {"origin_choice": 2, "cell": {"a": 9.813}, "sites": [["Ti", "16c", 0, 0, 0], ["S", "32e", 0.2473, 0.2473, 0.2473]], "relaxed_in": "r²SCAN", "starting_structure": "a calculated one from the Materials Project"}, "ground_state": {"method": "r²SCAN", "program": "dft", "energy_above_hull_meV_per_atom": 17, "magnetic_order": "none"}, "notes_on_the_results": {"notes": ["Relaxing moves the nearest atoms: 3 Ti by 0.39 Å outwards on average.", "The defect shifts the Fermi level of so small a cell, so the energy can lie 0.5 eV above a lone defect's.", "A learned potential (PET-OMat) gave DFT its first guess, and found no other low minimum by pushing the atoms around this vacancy. From the undistorted crystal, DFT reached the same energy.", "The remaining notes are on the crystal's structure and ground state.", "The crystal lies 17 meV per atom above another structure of this formula, one from the Materials Project in space group P-3m1.", "The ground state's bands, in r²SCAN, touch or overlap only slightly, and that functional can close a real gap."]}, "run_times": {"this_property": ["The learned potential PET-OMat, relaxations of a supercell with a vacancy (47 atoms, 1 defect position): 38 s on 16 vCPUs (AMD EPYC).", "r²SCAN relaxation in a fixed cell, 3 runs (3×3×3 k-mesh): from 27 s (47 atoms, 5 steps) to 30 s (47 atoms, 7 steps) on 16 vCPUs (AMD EPYC), summing to 84 s.", "r²SCAN single point, 7 runs: from 21 s (47 atoms, 3×3×3 k-mesh) to 68 s (48 atoms, 256 k-points) on 16 vCPUs (AMD EPYC), summing to 4.9 min.", "r²SCAN single point, 2 runs (12 atoms): 6 s (108 k-points) and 13 s (1,024 k-points) on 4 vCPUs (AMD EPYC).", "Together these used 1.9 vCPU-hours.", "Its runs, timed or not, include those on the perfect crystal, but not any shared ones behind its element's energy."]}}